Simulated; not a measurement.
{"formula": "MnCo5Al4", "space_group": "P4/mmm", "property": "surface energy and work function", "of": {"face": "(1 0 0)", "terminations": ["MnAl4, with 5 Co at 1.42 Å beneath it as cut", "5 Co, with MnAl4 at 1.42 Å beneath it as cut"]}, "method": {"name": "r²SCAN on a slab", "program": "dft", "known_error": "In our r²SCAN tests on four faces of Fe and Ni, work functions were 0.25 to 1.0 eV too low, and Fe's mean surface energy matched measurement; other magnets' are untested."}, "notes": ["The slab was started in the crystal's magnetic order, and no other was tried at the face.", "The surface stress is rough: in our test on one face of a metal, it went from 0.8 to 1.9 N/m with the mesh and the thickness.", "The moments are sizes, for each element's outermost atoms, however deep those lie. Each is within a sphere whose radius is about 0.4 of its atom's shortest bond, so a change in that bond at the face changes the value by that alone.", "The slab's two sides differ, so its energy and stress are their means, and any pair of numbers is in the order of the terminations.", "The slab is bare and stoichiometric. A learned potential (PET-OMat) chose its cut and starting positions, from which r²SCAN relaxed it, with its middle held. A reconstruction may have been missed, and no other thickness was tried.", "The remaining notes are on the crystal's structure and ground state.", "r²SCAN puts the magnetic metals Cr, Fe and Co too low in energy beside many of their compounds, so one that has been made can seem unstable, most of all where that element is among its competing phases.", "r²SCAN can give a metal moments that are too large, or that the real one lacks, and can choose the wrong order."], "caution": "The crystal's structure or ground state is in some doubt; see the notes after the results.", "structure": {"cell": {"a": 2.844, "c": 14.126}, "sites": [["Mn", "1a", 0, 0, 0], ["Co", "1d", 0.5, 0.5, 0.5], ["Co", "2h", 0.5, 0.5, 0.1012], ["Co", "2h", 0.5, 0.5, 0.3014], ["Al", "2g", 0, 0, 0.1986], ["Al", "2g", 0, 0, 0.4001]], "relaxed_in": "r²SCAN", "starting_structure": "a calculated one from the Alexandria database", "slab": {"atoms": 40, "thickness_A": 11.4, "surface_cell": {"a": 2.84, "b": 14.13, "gamma": 90.0}}}, "values": {"mean_surface_energy_J_per_m2": 2.6, "work_function_eV": [3.63, 4.24], "mean_tensile_surface_stress_averaged_over_directions_N_per_m": 2.2, "outer_atoms_move_out_from_slab_middle_A": [{"Mn": 0.08, "Al": -0.05}, {"Co": 0.13}], "moment_within_spheres_of_topmost_atoms_μB": [{"Mn": 3.81, "Co": {"least": 0.76, "greatest": 1.2}}, {"Mn": 3.21, "Co": {"least": 1.7, "greatest": 2.06}}], "their_moment_within_spheres_in_the_crystal_μB": [{"Mn": 3.17, "Co": {"least": 0.27, "greatest": 1.11}}, {"Mn": 3.17, "Co": {"least": 0.27, "greatest": 1.11}}]}, "ground_state": {"method": "r²SCAN", "program": "dft", "energy_above_hull_meV_per_atom": 16, "magnetic_order": "ferrimagnetic", "kind_of_order_is_decided_in_this_method": false}, "notes_on_the_results": {"notes": ["The cut breaks 39.8 Co–Al (2.44 to 2.48 Å), 12.4 Co–Co (2.84 Å), 10.0 Al–Al (2.84 Å), 10.0 Mn–Co (2.47 Å) and 2.5 Mn–Mn (2.84 Å) bonds per nm², for the two new faces together.", "The remaining notes are on the crystal's structure and ground state.", "The magnetic order is undecided, since the lowest states are too close to rank with confidence."]}, "run_times": {"this_property": ["The learned potential PET-OMat, first guess at the structure, which DFT may not use (10 atoms): 9 s on 4 vCPUs (AMD EPYC).", "The learned potential PET-OMat, screening and relaxations of candidate slabs, 3 runs (at most 96 atoms): from 30 s (1 face) to 2.1 min (15 faces) on 16 vCPUs (AMD EPYC), summing to 3.4 min.", "r²SCAN relaxation in a fixed cell, 4 runs (spin-polarised, cell with vacuum): from 20 s (10 atoms, 169 k-points, 7 steps) to 3.1 min (60 atoms, 27 k-points, 5 steps) on 16 vCPUs, summing to 6.0 min.", "r²SCAN single point, 4 runs (spin-polarised): from 20 s (10 atoms, 1,805 k-points) to 2.2 min (40 atoms, 76 k-points, cell with vacuum) on 16 vCPUs (AMD EPYC), summing to 5.4 min.", "r²SCAN single point, 3 runs (10 atoms, spin-polarised): from 53 s (361 k-points, cell with vacuum) to 3.3 min (1,848 k-points) on 4 vCPUs, summing to 5.2 min.", "Together these used 4.3 vCPU-hours.", "These runs were for 4 cuts of its faces together."]}}